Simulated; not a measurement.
{"fragment": "COOH", "formula": "CHO2", "covered_by": "PhEt*, 3 in the cell, or 1.7 a nm²", "abbreviations": {"PhEt": "ethylbenzene, C8H10"}, "face": "Mo(110)", "about": "Part of a network of reactions for the thermal atomic layer deposition of Mo on itself. The slab was cut from the crystal at rev-vdW-DF2's lattice (a = 3.149 Å), and is 6.7 Å thick, with its lowest 50% of atoms held. In rev-vdW-DF2's tests of this slab with Cl, CO and an adatom, a finer k-mesh than the energies' moved an energy of adsorption by up to 0.03 eV (1.5%), a wider cell (where the site was the same) by 0.02 eV (0.8%), and more held layers by 0.02 eV (0.9%), where the percentages are of those energies' mean size. ", "method": "Plane-wave PAW DFT in our DFT code. rev-vdW-DF2 made the structures and vibrations, from starts that learned potentials proposed, and r²SCAN+rVV10, optB88-vdW and RPBE are single points on those structures. optB88-vdW is close kin to rev-vdW-DF2, so their agreement shows little. RPBE has no dispersion, so it binds large fragments too weakly, to the slab and to each other. A star marks what is adsorbed. Energies are electronic, with no zero-point energy unless they say so. PET-MAD ran with D3 dispersion. The slab is Mo100, with its lowest 50 atoms held, in a cell of 1.75 nm² by 25 Å, with a dipole correction. Its k-mesh is 2×2 shifted for structures and 3×3 for energies, which are extrapolated from a Gaussian smearing of 0.2 eV. Each energy had a search for lower electronic states. rev-vdW-DF2's also tested for a magnet, and the other methods have spin only where it found one. In a bond or a structure the slab's atoms are marked (s) and the layer's (l), and z is from the slab's highest atom under the layer alone. Atoms count as bonded within 1.22 times the sum of their covalent radii plus 0.1 Å, and hollows of different stacking aren't told apart. Wavenumbers are with the slab held still, so by the reduced mass the stretch of a bond to one of its atoms is too low, by up to about half where that atom is much the lighter. The layer is held still too, so the stretch of a heavy atom's bond to one of its light atoms can be several times too low. The layer's copies are spectators, and whatever the equation names is added to them. Every structure has that same count, which stay whole on the slab but are arranged anew, and its energy is taken against the layer alone, as its own search arranged it, which needn't be the lowest way. What is added can squeeze the spectators into the rest of a small cell, which can cost more than on a wide face at this coverage. Only a metal atom that is added, bare or in a complex, may bond to spectators, and not if one of its ligands is their like. Any other bond to one counts as another species, and so as another step. Whether such a layer would form, or last at a process's temperature, isn't tested here.", "the_layer_alone_in_rev-vdW-DF2": {"copies_by_their_bonds": {"C to 1 Mo (×3); C to 2 Mo (×2); C to 3 Mo": 3}}, "known_errors": ["Against 9 binding energies of H, O and small molecules on Ru, Rh and Ir, derived from measurements, the mean absolute error was 0.33 eV (29% of the mean size) in rev-vdW-DF2, 0.49 (43%) in r²SCAN+rVV10, 0.33 (29%) in optB88-vdW and 0.29 (25%) in RPBE. In rev-vdW-DF2, all of them were too strong. RPBE's error is mostly that of NH₃ and two alkanes, which it binds too weakly or not at all. In rev-vdW-DF2, 7 differences between them of over 0.2 eV (0.61 on average) were 25% off, and 100% had the right sign. So rev-vdW-DF2 missed our pass mark (0.2 eV and 25%, with differences under 50% off and 85% right in sign). Trends between faces are barely tested. No measured case had a halogen, a precursor or a large ligand, or was on Mo or a compound.", "That check is of clean faces. Among spectators only two values were checked, water's binding among O on Ru and CO's barrier to burning among O on Rh (with 0.44 of a layer, against the measured 0.5), and the mean absolute error was 0.18 eV (20% of the mean size) in rev-vdW-DF2, 0.33 (37%) in r²SCAN+rVV10, 0.18 (21%) in optB88-vdW and 0.27 (30%) in RPBE. These are too few for a pass.", "A lower arrangement may exist. A fragment that is no step's reactant has seldom had such a start.", "Of 161 random states and tops on covered faces, a search twice as long from another seed found one lower by over 0.1 eV for 29 (18%), by 1.12 eV at most, and only a higher one for 25. It found one for 1 of the 2 that had none.", "In 14 random cases with no spin in the narrower cells, VASP's r²SCAN+rVV10 gave the saddles' heights over their two ends within 0.008 eV of this program's on average (1.0% of their mean size), and 0.04 eV at worst."], "search": "The learned potential PET-MAD relaxed 73 starts, and then 48 changes to the lowest. Some were set aside, as it broke up (5 starts). Another learned potential relaxed the lowest again. DFT relaxed 4 of the proposed structures.", "reaction": "2 H2O(g) + CH4(g) → COOH* + 3.5 H2(g)", "its_energy_eV": {"covered": {"rev-vdW-DF2": 0.42, "r²SCAN+rVV10": 0.52, "optB88-vdW": 0.32, "RPBE": 1.59, "range": "1.27 eV, 178% of their mean size (0.20 eV without RPBE)", "signs": "agree"}, "clean": {"rev-vdW-DF2": 0.56, "r²SCAN+rVV10": 0.6, "optB88-vdW": 0.51, "RPBE": 1.54}}, "rise_from_the_clean_face_eV": {"rev-vdW-DF2": -0.14, "r²SCAN+rVV10": -0.09, "optB88-vdW": -0.19, "RPBE": 0.05, "range": "0.24 eV, 204% of their mean size (0.10 eV without RPBE)", "signs": "differ, but only by RPBE's"}, "in_rev-vdW-DF2": {"bonded": "O to 2 Mo; C to 2 Mo", "bonded_on_the_clean_face": "O to 3 Mo; C to 3 Mo", "bonds_to_the_slab_Å": {"O1–Mo(s)": [2.21, 2.23], "C2–Mo(s)": [2.1, 2.54]}, "own_bonds_Å": {"O1–C2": 1.34, "C2–O3": 1.37, "O3–H4": 0.98}, "bader_charge_e": -0.98, "bader_charges_e": {"O1": -1.14, "C2": 0.69, "O3": -1.08, "H4": 0.55}, "work_function_eV": {"the_layer_alone": 3.58, "with_it": 3.67}, "wavenumbers_cm-1": "75 154 222 234 338 425 569 649 999 1093 1275 3512", "to_the_nearest_spectators_Å": ["O1–H(l) 2.58", "C2–H(l) 2.82", "O1–H(l) 2.86"], "structure_Å": "O1 0.00 0.00 1.63; C2 -1.32 -0.24 1.58; O3 -1.90 0.04 2.79; H4 -2.85 -0.15 2.68; Mo(s) 0.67 -1.18 -0.12; Mo(s) -0.31 1.37 -0.11; Mo(s) -2.14 -1.16 -0.13; H(l) -0.11 2.43 2.49; H(l) -1.40 -2.89 2.55; H(l) 2.47 -1.08 2.58"}, "notes": ["Some of the clean face's values are from a cell of another width."], "run_times": ["a search for a fragment's layers with the learned potential PET-MAD (226 atoms): 3,383 s on 16 vCPUs (AMD EPYC).", "anneals by molecular dynamics, and relaxations with a learned potential, and not DFT (154 atoms): 136 s on one shared H100.", "relaxations with a learned potential, and not DFT, 2 runs (154 to 158 atoms): 2 to 3 s each on one shared H100.", "rev-vdW-DF2 relaxation of a slab in our DFT code, 9 runs (154 to 158 atoms): 256 to 956 s each on 16 vCPUs (AMD EPYC, Intel Xeon).", "a run of our DFT code that needed more memory, 2 runs (154 to 158 atoms): 186 to 327 s each on 16 vCPUs (AMD EPYC).", "rev-vdW-DF2 single point on a slab in our DFT code, with a search for lower electronic states, 2 runs (154 to 158 atoms): 259 to 529 s each on 32 vCPUs (AMD EPYC, Intel Xeon).", "a search for a fragment's poses with the learned potential PET-MAD (104 atoms): 553 s on 16 vCPUs (AMD EPYC).", "a search for a fragment's poses among spectators with the learned potential PET-MAD (158 atoms): 926 s on 16 vCPUs (AMD EPYC).", "rev-vdW-DF2 single point on a slab in our DFT code, with a search for lower electronic states, 2 runs (154 atoms): 61 to 548 s each on 16 vCPUs (AMD EPYC).", "r²SCAN+rVV10 single point on a slab in our DFT code, with a search for lower electronic states, 2 runs (154 to 158 atoms): 332 to 378 s each on 16 vCPUs (AMD EPYC).", "optB88-vdW single point on a slab in our DFT code, with a search for lower electronic states, 2 runs (154 to 158 atoms): 117 to 593 s each on 16 vCPUs (AMD EPYC, Intel Xeon).", "RPBE single point on a slab in our DFT code, with a search for lower electronic states, 2 runs (154 to 158 atoms): 88 to 174 s each on 16 vCPUs (AMD EPYC, Intel Xeon).", "rev-vdW-DF2 force constants of an adsorbate by finite differences in our DFT code (158 atoms): 4,108 s on 16 vCPUs (Intel Xeon)."]}